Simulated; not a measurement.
{"formula": "SrIrZn", "space_group": "Imma", "property": "plasma frequency and Fermi velocity", "method": {"name": "r²SCAN", "program": "The DFT code and BoltzTraP2 26.3.1", "known_error": "In our tests on 28 metals, its plasma frequencies missed the measured ones by 13% in the median and were mostly too high, most of all in the magnets Fe and FeSn, at 1.7 and 2.6 times the measured."}, "notes": ["BoltzTraP2 interpolated the bands from 1963 irreducible k-points. The sums over the Fermi surface are at 300 K, without spin–orbit coupling. The plasma frequency is Drude's, unscreened. All electrons are taken to have one mean free path λ, which isn't calculated. Correlations that make electrons heavier are left out."], "structure": {"cell": {"a": 5.465, "b": 5.742, "c": 7.447}, "sites": [["Sr", "4e", 0, 0.25, 0.6344], ["Ir", "4a", 0, 0, 0], ["Zn", "4c", 0.25, 0.25, 0.25]], "relaxed_in": "r²SCAN", "starting_structure": "a calculated one from the Alexandria database"}, "values": {"plasma_frequency_eV": 3.32, "rms_fermi_velocity_1e5_m_per_s": 3.89, "resistivity_times_mean_free_path_1e-16_ohm_m2": 19.3, "lowest_plasma_frequency_eV": 3.22, "highest_plasma_frequency_eV": 3.51, "resistivity_times_mean_free_path_along_best_axis_1e-16_ohm_m2": 18.0, "resistivity_times_mean_free_path_along_worst_axis_1e-16_ohm_m2": 21.4}, "ground_state": {"method": "r²SCAN", "program": "dft", "energy_above_hull_meV_per_atom": 76, "magnetic_order": "none"}, "notes_on_the_results": {"notes": ["The plasma frequency is 3.51 eV along c, 3.24 along a and 3.22 along b, with a root mean square of 3.32. On their own k-mesh, these sums have 0.54 states per eV and atom at the Fermi level.", "The resistivity times λ is 18.0 × 10⁻¹⁶ Ω m² along c, 18.9 along b and 21.4 along a, with a harmonic mean of 19.3.", "The remaining notes are on the crystal's structure and ground state.", "Spin–orbit coupling takes the ground state's density of states at the Fermi level from 0.56 to 0.67 per eV per atom."]}, "run_times": {"this_property": ["r²SCAN single point with band energies (6 atoms, 7×7×7 k-mesh, bands at 125 k-points): 15 s on 4 vCPUs (AMD EPYC).", "r²SCAN single point with band energies, 6 runs (6 atoms, 7×7×7 k-mesh): from 9 s (bands at 280 k-points) to 21 s (bands at 1,963 k-points) on 16 vCPUs (AMD EPYC), summing to 70 s.", "BoltzTraP2, band interpolation and Boltzmann transport, 4 runs (6 atoms, 6 bands): from 6 s (125 irreducible k-points) to 20 s (1,963 irreducible k-points) on 4 vCPUs (Intel Xeon), summing to 40 s.", "Together these used 22 vCPU-minutes."]}}